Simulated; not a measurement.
{"formula": "CaSn(BO3)2", "space_group": "R-3", "property": "point defect", "of": {"defect": "La on Ca's site"}, "method": {"name": "HSE06 supercell at one k-point, with the atoms held where r²SCAN left them after a search in PBEsol, and corrected for its size", "program": "VASP 6.6.1, with our DFT code for the band gap and the permittivities, and pydefect 0.10.1 for the correction"}, "notes": ["Charges from +1 to −1 were calculated, in a supercell of 80 atoms whose images lie 9.7 Å apart. There, at one mean-value k-point, away from Γ, VASP relaxed eleven defect structures with PBEsol, and then, with r²SCAN, the best at each charge that the defect held. A relaxation stops, often at its first step in the second functional, once it is predicted to gain under 4 meV more in the first or 8 meV in the second, and that gain is counted. One that runs out of steps may have up to 50 meV left. The size correction (after Kumagai and Oba) uses a static permittivity of 7.6 to 9.0 by axis.", "Where La has a partly filled d or f shell, its levels are less sure, since its structures and spins come from semilocal functionals, and a hybrid too can misplace such a shell.", "This La has its usual valence at a charge of +1, so at −1 the last electrons may be trapped on the host's atoms beside it. Only the nearest neighbours are listed, so longer bonds may be left out.", "The remaining notes are on the crystal's structure and ground state.", "The gap in r²SCAN is typically 20 to 30% too narrow, by our tests."], "caution": "Some of these results are doubtful; see the notes after them.", "values": {"host_band_gap_eV": 5.88, "stable_charges": null, "transition_levels": [{"charges": "+1/-1", "above_valence_band_eV": null, "below_conduction_band_eV": null}]}, "structure": {"cell": {"a": 4.868, "c": 16.104}, "sites": [["Ca", "3a", 0, 0, 0], ["Sn", "3b", 0, 0, 0.5], ["B", "6c", 0, 0, 0.2396], ["O", "18f", 0.0292, 0.7331, 0.2419]], "relaxed_in": "r²SCAN", "starting_structure": "a measured one from the Crystallography Open Database"}, "ground_state": {"method": "r²SCAN", "program": "our DFT code", "energy_above_hull_meV_per_atom": 0, "magnetic_order": "none"}, "notes_on_the_results": {"notes": ["VASP then ran HSE06 on three of the defect's structures and on the perfect cell, with the atoms held. Those are the states that were stable in r²SCAN or might become so, with any other spin that lay lowest in PBEsol but that neither of the two could hold, and the hybrid hasn't tested any other charge. The valence-band top is the perfect cell's highest level, moved by r²SCAN's step from its k-point to the true top, and the gap of 5.9 eV is HSE06's by our DFT code. These values leave out spin–orbit coupling, which hardly changes the ground state's gap.", "As the Fermi level rises through the gap, the defect's charge seems to go from +1 to −1. (+1/−1) isn't settled: at a charge of 0, the study in r²SCAN, with self-interaction taken out, traps its electron, and the hybrid binds it less than that study does, and by under 0.6 eV if at all, on a structure from that study. Whatever that state's energy, the charges +1 and −1 cross 4.84 eV above the valence-band top and 1.04 eV below the conduction-band bottom, so the donor level is at least that deep. The charge of −1 may not be stable at all, since the state at a charge of 0 may lie lower.", "Counting from the valence-band top, the study from r²SCAN's energies, in the same gap, has (+1/0) at 4.64 eV; (0/−1) unsettled at 5.04 eV. That study's energy at a charge of 0 isn't plain r²SCAN's, whose self-interaction tends to spread a carrier. The trapped electron's energy is taken from its orbital, as calculated in the same structure without that carrier. Not all of that study's levels are settled.", "At a charge of +1, it has 6 O at 2.42 Å, where Ca had 6 O at 2.37 Å. At a charge of −1, it has 7 O at 2.29 to 2.52 Å, where Ca had 6 O at 2.37 Å, and one O atom has moved 1.1 Å off its site.", "With self-interaction taken out, the study in r²SCAN traps an electron 1.24 eV from the conduction-band bottom, at a charge of 0. Methods can differ by half an eV or more on such a carrier, even on one structure.", "These further numbers aren't settled. A state at a charge of 0 isn't counted, since a carrier is bound less than in r²SCAN with its self-interaction taken out. If it is counted, then by HSE06's own states, at +1, 0 and −1, the metastable (+1/0) lies 0.48 eV below the conduction-band bottom.", "HSE06 often makes so wide a gap too narrow, by a few tenths of an eV or, in the widest, by over 2 eV, so levels may lie further from one edge or both than is given, and one just inside the true gap may be missed."], "on_the_method": {"known_error": "Twenty donors' levels were 0.13 eV from measured ones on average, but the eight deeper than 0.1 eV were 0.3 off and the worst 1.2."}}, "run_times": {"this_property": ["Our DFT code, r²SCAN single point (10 atoms, 98 k-points): 6 s on 4 vCPUs (AMD EPYC).", "Our DFT code, HSE06 single point (10 atoms, 4×4×4 k-mesh): 11 s on 16 vCPUs (AMD EPYC).", "Our DFT code, r²SCAN single point with band energies (10 atoms, 196 k-points, bands at 4 k-points): 8 s on 4 vCPUs (AMD EPYC).", "Our DFT code, r²SCAN DFPT Γ-point phonons, permittivity and Born charges with their ground state (10 atoms, 98 k-points, further k-points of its own for the field's response): 12 s on 16 vCPUs (AMD EPYC).", "pydefect, finite-size charge corrections, 16 runs: 2 to 3 s each on 4 vCPUs, summing to 43 s.", "Its runs, timed or not, include those on the perfect crystal, and the semilocal search for the defect's structures."]}}